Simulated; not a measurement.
{"material": "amorphous SiO₂/largely crystalline HfO₂ with an oxide layer of 75% La and 25% Sn", "family": "dipole layers between amorphous silica and largely crystalline hafnia", "design": {"dopant": "Sn", "codopant": "La", "share": 75}, "added_cations_1e14_per_cm2": {"La": 5.44, "Sn": 1.81}, "method": "Learned potentials made this structure. NEP89 quenched the two films, and PET-MAD relaxed them, and then, with every mass set to 25 u, melted the middle of the stack at 5000 K, held it at 3200 K for 4.5 ps, cooled it to 1400 K in 9 ps and then to 100 K, and relaxed it. r²SCAN at 500 eV (PAW, Γ point, dipole correction) then relaxed it for up to 12 steps, towards 0.12 eV/Å. Atoms tagged 0 stayed where the potentials put them, and those tagged 2 moved as one body. The undoped stacks' and crystalline oxides' values were calculated beforehand in the DFT code, with the same PAW files. A threshold shift is the vacuum step of a blank, which is the same stack with a layer of HfO₂, less this stack's.", "check_against_measurements": "This method missed its check: for six elements, differences between mean shifts were 0.32 V off, where 0.25 was allowed and predicting no change gives 0.44. That supports a large change's direction, and not its size. The other quantities are unchecked. No measured shift was compared for Sn.", "limits": "There is no silicon channel, gate metal or fixed charge, and the layer was put at the interface by hand. The potentials have no explicit long-range electrostatics. PET-MAD's energies favour large dipoles more than r²SCAN's do, so it probably exaggerates differences between layers. The slab's free faces can set its gap. The melt's height is fixed by an assumed volume for each oxide, which the added thickness mostly repeats.", "note": "This is one small glass. Its step scatters from glass to glass by 0.6 to 1.2 V, depending on the layer, so only the mean of many is a prediction. A state's shares are as the DFT code divides it among the atoms, and another division would give other shares.", "zero_of_the_shifts": "The blank only adds HfO₂ to HfO₂, which should shift nothing, yet its vacuum step lies 0.26 ± 0.05 V from that of the stack with no layer, for an unknown cause. So the zero of these shifts is unsure by about that much, and those from the blank were mostly more negative than the measured ones.", "threshold_shift_of_all_cells_V": {"mean": -0.511, "standard_error": 0.065, "cells": 123, "mean_from_the_stack_with_no_layer": -0.237}, "r2SCAN": {"vacuum_step_hafnia_less_silica_eV": -0.788, "slab_gap_eV": 2.056, "highest_filled_state_shares": {"O": 0.95, "Si": 0.0, "Hf": 0.05, "La": 0.0, "Sn": 0.0}, "lowest_empty_state_shares": {"O": 0.53, "Si": 0.05, "Hf": 0.0, "La": 0.01, "Sn": 0.4}, "threshold_shift_V": -0.771, "largest_force_left_eV_per_angstrom": 1.463, "dopants": {"La": {"effective_coordination_number": 6.03, "oxygen_bond_angstrom": 2.477, "share_of_its_oxygens_on_Si": 0.54, "share_of_its_oxygens_on_Hf": 0.5}, "Sn": {"effective_coordination_number": 4.76, "oxygen_bond_angstrom": 2.018, "share_of_its_oxygens_on_Si": 0.4, "share_of_its_oxygens_on_Hf": 0.7}}, "Si_O_Si_bridges": 39, "oxygens_on_one_Si": 18, "O_O_bonds": 0}, "structure_from_the_learned_potentials": {"cell_angstrom": [10.5, 10.5, 29.0], "elements": "O O Si O O O O Si Si O O Si O O O Si O O Si Si Si O O Si O O O Si O O Si Si O O O O O Si Si O O O Si Si O O Si O O Si O O O O O O O O O Si O Si Si O O O O Si Si O O Si O Hf O Hf O Hf Hf O O Hf Hf O O O O Hf O O O O O O O Hf O Hf O Hf O Hf O O Hf O O Hf O O O Hf O Hf O O O O O Hf O O O Hf O O O O Hf Hf O Hf Hf Hf O O O Hf O O O O O Hf La O La O La Sn O O O O O O O La O La O Sn La O O", "tags": "011101000101001110010010000011001100010010101110111010100001101011110111112211121121222211222112111112122111222222221111121112121221121222211222111111111111111111111", "positions_angstrom": [[2.293, 9.936, 7.043], [7.607, 1.118, 10.121], [2.965, 7.076, 17.461], [2.92, 5.542, 10.832], [10.026, 10.475, 7.248], [9.217, 8.245, 11.221], [7.614, 9.796, 5.94], [3.198, 8.731, 6.449], [0.568, 2.601, 8.516], [5.252, 3.731, 12.89], [9.346, 1.275, 5.152], [4.352, 10.391, 11.617], [1.461, 1.271, 8.524], [9.196, 4.045, 5.283], [0.438, 3.639, 14.47], [6.829, 5.425, 9.406], [9.433, 5.642, 11.89], [6.15, 9.936, 8.095], [1.002, 10.329, 7.943], [0.396, 2.139, 15.078], [3.392, 6.002, 7.325], [3.493, 7.612, 7.602], [1.854, 1.749, 15.669], [0.441, 7.893, 5.649], [5.853, 1.203, 6.134], [0.282, 7.858, 7.29], [1.754, 5.787, 7.392], [6.083, 5.442, 6.591], [7.851, 6.483, 10.026], [5.332, 10.39, 10.335], [0.398, 6.431, 8.101], [9.341, 2.633, 6.072], [7.533, 3.947, 9.423], [4.099, 3.184, 10.465], [2.081, 8.043, 5.377], [0.166, 2.857, 6.974], [4.703, 9.292, 5.967], [4.008, 4.713, 9.945], [6.062, 10.117, 6.479], [10.09, 9.16, 5.067], [2.728, 3.132, 12.707], [6.029, 2.026, 8.594], [2.571, 6.524, 12.145], [9.2, 10.286, 5.843], [0.986, 9.449, 9.386], [1.23, 3.741, 9.426], [0.244, 10.044, 13.688], [9.614, 5.577, 7.505], [6.874, 9.217, 16.009], [4.184, 2.829, 12.059], [9.684, 2.323, 9.382], [6.267, 6.156, 8.034], [3.814, 6.588, 13.174], [4.55, 5.86, 6.124], [4.605, 1.308, 12.343], [10.116, 6.56, 5.137], [7.469, 5.895, 5.817], [5.995, 3.833, 6.594], [8.076, 2.392, 7.052], [6.299, 0.582, 9.295], [4.75, 9.231, 12.612], [9.087, 5.544, 5.928], [8.308, 2.636, 10.177], [3.85, 4.76, 8.295], [0.563, 9.937, 12.092], [2.862, 10.324, 10.999], [5.482, 5.367, 10.325], [1.558, 9.37, 10.93], [6.465, 2.39, 7.077], [8.599, 3.105, 11.684], [0.086, 6.551, 9.668], [9.312, 6.742, 10.729], [6.455, 4.648, 20.391], [8.336, 0.288, 19.706], [4.705, 0.561, 21.923], [8.197, 1.823, 23.502], [6.94, 6.853, 16.837], [4.905, 5.838, 19.798], [0.927, 5.074, 19.307], [6.443, 2.974, 23.931], [1.716, 2.866, 19.212], [4.605, 0.333, 19.686], [9.943, 4.409, 22.4], [7.403, 3.128, 16.206], [4.704, 5.811, 21.918], [9.95, 0.532, 23.876], [1.194, 0.566, 21.919], [4.699, 7.07, 23.499], [7.519, 1.464, 18.302], [0.981, 10.0, 17.92], [9.952, 8.224, 23.929], [8.2, 8.539, 22.116], [4.702, 8.538, 22.111], [6.452, 9.98, 20.281], [7.987, 4.654, 18.163], [4.698, 1.823, 23.502], [4.318, 7.268, 18.407], [6.417, 4.773, 16.714], [4.834, 2.257, 19.532], [6.49, 8.434, 18.035], [1.616, 7.024, 18.432], [1.194, 1.824, 23.501], [2.852, 10.091, 20.312], [1.194, 3.29, 22.109], [1.196, 7.074, 23.496], [5.269, 10.005, 17.985], [0.144, 4.452, 17.613], [8.954, 2.871, 17.734], [6.454, 0.533, 23.874], [4.697, 3.285, 22.107], [2.946, 5.781, 23.861], [9.95, 9.661, 22.403], [8.193, 5.816, 21.919], [2.945, 4.404, 22.397], [8.194, 3.289, 22.111], [1.188, 5.814, 21.916], [3.032, 4.889, 19.943], [4.514, 2.977, 16.462], [5.663, 5.355, 14.984], [8.223, 7.804, 15.35], [3.049, 0.998, 18.136], [2.947, 8.221, 23.927], [4.24, 10.483, 15.386], [3.594, 3.098, 18.322], [9.823, 4.426, 20.312], [6.448, 5.781, 23.875], [10.134, 9.768, 20.207], [6.447, 8.223, 23.933], [2.497, 10.404, 16.264], [6.453, 9.656, 22.405], [8.205, 0.566, 21.92], [1.268, 0.832, 19.49], [8.172, 5.722, 19.824], [6.446, 4.408, 22.402], [5.043, 4.685, 18.19], [9.945, 2.975, 23.929], [2.947, 0.532, 23.87], [8.199, 7.071, 23.503], [2.946, 2.973, 23.927], [9.853, 6.782, 19.43], [8.351, 9.168, 18.438], [1.199, 8.541, 22.105], [9.944, 5.782, 23.871], [2.95, 9.657, 22.402], [7.298, 5.091, 13.111], [1.417, 9.633, 14.702], [3.593, 4.324, 14.59], [8.651, 5.834, 14.92], [4.81, 8.206, 14.537], [7.889, 9.266, 12.368], [2.823, 5.699, 16.575], [10.44, 1.144, 13.857], [6.639, 7.097, 19.61], [2.992, 8.329, 16.456], [9.822, 1.944, 16.268], [1.459, 5.753, 13.058], [7.126, 7.604, 13.587], [0.573, 3.828, 11.75], [2.033, 7.888, 11.427], [0.385, 5.713, 15.503], [9.843, 1.662, 19.254], [10.363, 8.4, 18.402], [6.056, 1.101, 16.286], [9.909, 7.713, 16.543], [9.385, 9.144, 14.032]]}, "structure_after_r2SCAN": {"cell_angstrom": [10.5, 10.5, 29.0], "elements": "O O Si O O O O Si Si O O Si O O O Si O O Si Si Si O O Si O O O Si O O Si Si O O O O O Si Si O O O Si Si O O Si O O Si O O O O O O O O O Si O Si Si O O O O Si Si O O Si O Hf O Hf O Hf Hf O O Hf Hf O O O O Hf O O O O O O O Hf O Hf O Hf O Hf O O Hf O O Hf O O O Hf O Hf O O O O O Hf O O O Hf O O O O Hf Hf O Hf Hf Hf O O O Hf O O O O O Hf La O La O La Sn O O O O O O O La O La O Sn La O O", "tags": "011101000101001110010010000011001100010010101110111010100001101011110111112211121121222211222112111112122111222222221111121112121221121222211222111111111111111111111", "positions_angstrom": [[2.293, 9.936, 7.043], [7.54, 1.079, 10.204], [2.755, 7.297, 17.135], [2.899, 5.569, 10.742], [10.026, 10.475, 7.248], [8.902, 8.435, 10.893], [7.614, 9.796, 5.94], [3.198, 8.731, 6.449], [0.568, 2.601, 8.516], [5.139, 3.763, 12.809], [9.346, 1.275, 5.152], [4.533, 10.408, 11.611], [1.461, 1.271, 8.524], [9.196, 4.045, 5.283], [0.148, 3.913, 14.217], [6.79, 5.361, 9.386], [9.512, 5.955, 12.038], [6.15, 9.936, 8.095], [1.002, 10.329, 7.943], [0.25, 2.381, 14.713], [3.392, 6.002, 7.325], [3.493, 7.612, 7.602], [1.72, 2.028, 15.283], [0.441, 7.893, 5.649], [5.853, 1.203, 6.134], [0.282, 7.858, 7.29], [1.754, 5.787, 7.392], [6.083, 5.442, 6.591], [7.794, 6.33, 10.157], [5.086, 10.528, 10.125], [0.398, 6.431, 8.101], [9.341, 2.633, 6.072], [7.51, 3.897, 9.301], [4.04, 3.139, 10.402], [2.081, 8.043, 5.377], [0.166, 2.857, 6.974], [4.703, 9.292, 5.967], [3.987, 4.681, 9.919], [6.062, 10.117, 6.479], [10.09, 9.16, 5.067], [2.621, 3.086, 12.592], [6.029, 2.026, 8.594], [2.557, 6.603, 11.998], [9.2, 10.286, 5.843], [1.144, 9.444, 9.352], [1.204, 3.769, 9.394], [-0.04, 10.428, 13.311], [9.614, 5.577, 7.505], [6.582, 9.274, 15.646], [4.094, 2.826, 12.0], [9.672, 2.299, 9.405], [6.267, 6.156, 8.034], [3.863, 7.099, 12.769], [4.55, 5.86, 6.124], [4.599, 1.329, 12.33], [10.116, 6.56, 5.137], [7.469, 5.895, 5.817], [5.995, 3.833, 6.594], [8.076, 2.392, 7.052], [6.279, 0.596, 9.251], [5.68, 9.498, 12.428], [9.087, 5.544, 5.928], [8.268, 2.64, 10.133], [3.85, 4.76, 8.295], [0.458, 10.062, 11.814], [3.018, 9.9, 11.429], [5.465, 5.284, 10.316], [1.564, 9.325, 10.919], [6.465, 2.39, 7.077], [8.488, 3.247, 11.608], [-0.01, 6.592, 9.653], [9.248, 6.826, 10.714], [6.274, 4.794, 19.929], [8.165, 0.508, 19.273], [4.524, 0.711, 21.47], [8.016, 1.972, 23.049], [6.809, 7.023, 16.765], [4.749, 6.002, 19.384], [0.777, 5.195, 18.939], [6.262, 3.124, 23.478], [1.538, 3.048, 18.855], [4.392, 0.525, 19.259], [9.762, 4.558, 21.946], [7.228, 3.306, 15.63], [4.524, 5.96, 21.464], [9.769, 0.682, 23.423], [1.013, 0.716, 21.465], [4.518, 7.22, 23.046], [7.358, 1.624, 17.81], [0.807, 10.198, 17.536], [9.772, 8.373, 23.476], [8.02, 8.688, 21.662], [4.521, 8.687, 21.657], [6.264, 10.094, 19.752], [7.862, 4.707, 17.785], [4.517, 1.972, 23.049], [4.125, 7.488, 18.027], [6.363, 4.949, 16.375], [4.681, 2.434, 19.14], [6.27, 8.702, 17.876], [1.403, 7.19, 18.067], [1.014, 1.973, 23.048], [2.662, 10.229, 19.858], [1.013, 3.44, 21.656], [1.016, 7.223, 23.042], [5.017, 10.206, 17.533], [0.032, 4.577, 17.206], [8.83, 2.98, 17.282], [6.273, 0.682, 23.42], [4.516, 3.434, 21.654], [2.766, 5.931, 23.408], [9.769, 9.81, 21.949], [8.012, 5.966, 21.465], [2.765, 4.553, 21.944], [8.014, 3.439, 21.658], [1.008, 5.964, 21.462], [2.876, 5.042, 19.501], [4.327, 3.03, 16.118], [5.482, 5.67, 14.751], [7.975, 7.806, 15.31], [2.84, 1.201, 17.751], [2.766, 8.37, 23.474], [3.966, 10.536, 14.895], [3.436, 3.286, 17.975], [9.636, 4.594, 19.87], [6.267, 5.931, 23.422], [9.948, 9.954, 19.762], [6.266, 8.372, 23.479], [2.258, 10.635, 15.909], [6.272, 9.806, 21.952], [8.024, 0.715, 21.467], [1.1, 1.022, 19.129], [7.987, 5.877, 19.403], [6.265, 4.557, 21.948], [4.873, 4.88, 17.736], [9.764, 3.124, 23.476], [2.766, 0.681, 23.416], [8.018, 7.22, 23.05], [2.765, 3.122, 23.474], [9.598, 6.988, 18.962], [8.182, 9.389, 17.986], [1.019, 8.69, 21.652], [9.763, 5.932, 23.418], [2.77, 9.806, 21.949], [7.302, 4.935, 13.084], [0.895, 9.921, 14.527], [3.464, 4.427, 14.431], [8.381, 5.84, 15.005], [4.646, 8.275, 14.529], [7.592, 9.021, 12.239], [2.67, 5.951, 16.2], [10.427, 1.57, 13.301], [6.422, 7.289, 19.35], [2.722, 8.544, 16.117], [9.653, 1.964, 15.821], [1.673, 5.747, 13.06], [7.204, 7.531, 13.388], [0.537, 3.913, 11.682], [1.638, 7.772, 11.347], [0.283, 5.952, 15.272], [9.666, 1.85, 18.828], [10.187, 8.625, 18.046], [5.87, 1.238, 15.805], [9.778, 8.002, 16.128], [8.908, 9.816, 13.537]]}, "run_times": ["melt and quench of 2 cells with the learned potential PET-MAD, 64 runs (165 atoms): 2,073 to 5,273 s each on 4 vCPUs (AMD EPYC, Intel Xeon).", "r²SCAN relaxation, 128 runs (165 atoms): 131 to 2,076 s each on 16 vCPUs (AMD EPYC, Intel Xeon).", "HSE06 single point, 4 runs (165 atoms): 405 to 463 s each on 16 vCPUs (AMD EPYC)."]}